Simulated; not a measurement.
{"material": "amorphous Zr₄₆La₂₄Hf₂₁Al₉ oxide", "family": "amorphous high-κ oxides", "design": {"base": "Zr", "second": "Hf", "second_percent": 21, "third": "Al", "third_percent": 9, "fourth": "La", "fourth_percent": 24, "nitrogen": 0}, "nominal_atomic_percent": {"Al": 3.17, "Hf": 7.41, "La": 8.47, "O": 64.73, "Zr": 16.23}, "method": "One cell of this glass, which learned potentials quenched from the melt and DFT then relaxed. One cell's values scatter about the glass's. Springs kept the hot anions from pairing. So fast a quench leaves more disorder than a real glass has, and the composition may really crystallise or unmix. VASP then calculated the cells in r²SCAN+rVV10 at one k-point, without spin. A cell counts as relaxed if no force is over 0.15 eV/Å. A learned potential proposes how the ions follow a strain or a field, and directions in which it slides are pinned. That can leave one cell's modulus a fifth too high. The moduli are Voigt's averages, an upper bound. Neighbours are counted within 1.32 times the cation's usual distance to its three nearest anions, and their means are over the cations. The mean bond length averages each kind of bond's median. The formation energy is from the elements' crystals and molecules, whose runs had their own cutoff and k-meshes, with no correction. The electrons' responses are plain r²SCAN's. The spectrum is of independent electrons on a finer mesh, with the empty bands raised by HSE06's shift. Tauc's line is fitted where α is 30,000 to 200,000 per cm, and no gap is given where it ends well below the cells' lowest transitions. The index is at 633 nm, from ε∞ in a finite field, with that spectrum's dispersion.", "check_against_measurements": {"summary": "Against measurements on dense films and bulk glasses of oxides and oxynitrides, this method's mean error, and its root-mean-square error in a change, were: density 1% low and 5% (45 cases); Young's modulus 18% low and 21% (29 cases); index 1% high and 3% (34 cases); dielectric constant κ 3% low and 37% (76 cases); Tauc gap 13% low and 23% (31 cases, and 1 with no value). Over amorphous materials of all sorts, they were 1% high and 2% for 50 bond lengths, and 1% high and 13% for 53 coordination numbers. No formation energy or thermal conductivity was compared.", "properties": {"density": {"bar": "met", "least_change_taken_as_resolved": "12%"}, "Young's modulus": {"bar": "missed, with an error in a change of 21% (23% among films), against a bar of 11% and 64% for predicting no change", "least_change_taken_as_resolved": "26%"}, "refractive index": {"bar": "missed, with an error in a change of 4.1% among films, against a bar of 3.5% and 19% for predicting no change", "least_change_taken_as_resolved": "7%"}, "dielectric constant κ": {"bar": "missed, with an error in a change of 37% (45% among films), against a bar of 15% and 90% for predicting no change", "least_change_taken_as_resolved": "57%"}, "Tauc gap": {"bar": "missed, with an error in a change of 23%, against a bar of 9% and 39% for predicting no change", "least_change_taken_as_resolved": "26%"}, "mean bond length": {"bar": "missed, with an error in a change of 2.7% among films, against a bar of 2% and 22% for predicting no change", "least_change_taken_as_resolved": "4%"}, "mean coordination number": {"bar": "missed, with an error in a change of 13% (15% among films), against a bar of 10% and 69% for predicting no change", "least_change_taken_as_resolved": "17%"}}}, "known_limit": "In the comparison with measurements, five of nine films with much La or Zr had a calculated κ of 1.6 to 1.8 times the measured one, though two of LaLuO₃ had a third too little. So a rise in κ that comes from adding either may not be real.", "atoms_in_the_cell": {"Al": 3, "Hf": 7, "La": 9, "O": 64, "Zr": 16}, "density_g_per_cm3": 6.227, "youngs_modulus_gpa": 112.093, "mean_coordination": 6.229, "mean_bond_length_angstrom": 2.205, "formation_energy_ev_per_atom": -3.671, "bulk_modulus_gpa": 107.981, "shear_modulus_gpa": 42.236, "failures": [], "structure_from_the_learned_potential": {"cubic_cell_side_angstrom": 11.107, "positions_angstrom": {"Al": [[2.511, 1.612, 10.379], [10.829, 8.595, 0.687], [1.657, 0.045, 1.837]], "Hf": [[5.435, 2.142, 8.804], [6.831, 4.782, 6.199], [1.372, 7.611, 6.747], [1.855, 6.559, 10.397], [9.206, 7.183, 5.924], [6.382, 7.147, 8.285], [9.815, 0.25, 1.92]], "La": [[1.184, 1.855, 7.505], [10.391, 4.947, 8.521], [7.376, 5.437, 2.733], [9.824, 2.984, 4.983], [4.964, 7.665, 5.253], [4.561, 9.409, 10.697], [7.23, 10.54, 6.505], [0.669, 10.342, 4.927], [10.922, 3.439, 0.923]], "O": [[5.133, 5.793, 7.335], [9.867, 10.034, 3.456], [0.183, 7.351, 5.08], [2.76, 6.182, 5.991], [1.117, 4.904, 3.666], [3.603, 2.794, 8.032], [9.924, 2.615, 7.695], [10.879, 11.076, 9.108], [5.757, 5.537, 4.658], [1.737, 9.692, 2.924], [8.332, 5.938, 0.118], [0.461, 7.371, 1.737], [9.342, 3.492, 10.285], [9.046, 0.818, 0.121], [6.065, 2.999, 6.892], [6.189, 4.642, 0.913], [9.728, 4.858, 2.669], [3.469, 2.698, 0.33], [2.843, 0.953, 2.819], [5.808, 7.276, 10.207], [9.149, 8.799, 1.096], [3.369, 3.684, 5.603], [5.229, 1.726, 4.148], [1.769, 6.542, 8.367], [5.187, 0.701, 10.21], [4.338, 9.12, 1.776], [7.241, 7.013, 6.371], [8.956, 7.23, 3.855], [6.115, 1.804, 1.611], [2.502, 0.105, 0.243], [0.402, 1.336, 2.054], [2.923, 9.05, 8.896], [2.864, 0.61, 6.111], [3.42, 6.955, 3.592], [0.675, 9.464, 7.354], [5.376, 8.855, 7.489], [6.946, 7.667, 1.99], [0.246, 10.269, 0.818], [7.346, 2.074, 9.654], [10.432, 7.158, 7.539], [2.175, 8.493, 0.096], [8.124, 1.014, 5.127], [6.699, 9.244, 4.549], [0.38, 5.344, 10.683], [7.489, 3.575, 4.394], [0.924, 2.329, 10.117], [9.179, 9.175, 6.393], [9.11, 2.09, 2.677], [1.182, 4.155, 7.388], [6.817, 9.789, 11.026], [2.873, 8.92, 5.99], [0.156, 1.332, 5.443], [5.18, 0.548, 7.325], [7.54, 5.267, 8.483], [3.906, 4.076, 2.565], [7.682, 10.981, 2.268], [3.197, 5.134, 9.72], [11.01, 8.417, 10.013], [8.139, 8.115, 9.027], [5.452, 3.882, 9.777], [8.492, 10.925, 8.42], [2.589, 0.462, 8.898], [3.117, 6.226, 0.903], [8.992, 5.09, 6.056]], "Zr": [[7.432, 4.354, 10.284], [6.99, 0.607, 0.206], [3.594, 10.206, 7.399], [1.391, 10.053, 9.903], [3.013, 5.072, 4.153], [7.66, 7.827, 0.014], [9.849, 9.275, 8.348], [7.997, 9.041, 3.067], [4.209, 2.115, 2.298], [3.084, 4.869, 7.623], [2.751, 8.129, 2.106], [7.275, 1.687, 3.508], [4.259, 4.626, 0.3], [9.407, 1.486, 9.256], [10.851, 6.358, 3.275], [4.361, 1.999, 5.95]]}}, "structure_relaxed_by_dft": {"cubic_cell_side_angstrom": 11.053, "positions_angstrom": {"Al": [[2.583, 1.79, 10.089], [10.778, 8.576, 0.719], [1.692, 0.14, 1.785]], "Hf": [[5.403, 2.159, 8.765], [6.747, 4.734, 6.153], [1.38, 7.587, 6.801], [1.85, 6.685, 10.293], [9.163, 7.112, 5.9], [6.354, 7.036, 8.276], [9.768, 0.272, 1.912]], "La": [[1.126, 1.746, 7.397], [10.413, 4.888, 8.485], [7.432, 5.405, 2.714], [9.791, 2.991, 4.924], [4.952, 7.637, 5.259], [4.532, 9.381, 10.524], [7.177, 10.507, 6.523], [0.726, 10.266, 4.834], [10.976, 3.461, 0.909]], "O": [[5.111, 5.698, 7.328], [9.843, 9.979, 3.426], [0.205, 7.31, 5.112], [2.779, 6.153, 6.046], [1.246, 4.902, 3.671], [3.386, 2.676, 8.526], [9.849, 2.572, 7.617], [10.811, 10.979, 9.051], [5.568, 5.441, 4.654], [1.798, 9.707, 2.827], [8.328, 5.9, 0.181], [0.518, 7.392, 1.753], [9.336, 3.458, 10.266], [9.008, 0.782, 0.115], [5.896, 2.975, 6.874], [6.184, 4.641, 0.943], [9.776, 4.821, 2.716], [3.332, 2.876, 0.3], [2.815, 1.038, 2.851], [5.767, 7.194, 10.196], [9.1, 8.802, 1.087], [3.368, 3.589, 5.732], [5.183, 1.679, 4.037], [1.546, 6.287, 8.306], [5.127, 0.715, 10.18], [4.41, 9.129, 1.669], [7.165, 6.917, 6.325], [8.959, 7.197, 3.836], [6.113, 1.835, 1.556], [2.508, 0.3, 0.18], [0.398, 1.369, 2.049], [2.653, 8.73, 8.705], [2.837, 0.523, 6.029], [3.412, 6.941, 3.608], [0.575, 9.458, 7.17], [5.301, 8.788, 7.547], [6.928, 7.615, 2.024], [0.265, 10.258, 0.796], [7.312, 2.068, 9.603], [10.348, 7.147, 7.538], [2.253, 8.573, 0.11], [8.036, 1.006, 5.105], [6.643, 9.21, 4.559], [0.482, 5.342, 10.661], [7.407, 3.576, 4.401], [0.846, 2.265, 9.948], [9.023, 9.084, 6.386], [9.047, 2.112, 2.652], [1.174, 4.011, 7.283], [6.759, 9.72, 10.956], [2.847, 8.852, 5.899], [0.139, 1.311, 5.346], [5.093, 0.54, 7.288], [7.535, 5.221, 8.467], [3.944, 4.067, 2.562], [7.637, 10.929, 2.26], [3.333, 5.396, 9.631], [11.025, 8.338, 9.999], [8.088, 8.037, 9.013], [5.454, 3.894, 9.745], [8.425, 10.855, 8.426], [2.584, 0.271, 8.789], [3.074, 6.283, 0.905], [8.944, 5.049, 6.038]], "Zr": [[7.424, 4.315, 10.27], [6.959, 0.596, 0.187], [3.519, 10.069, 7.357], [1.368, 10.078, 9.913], [3.16, 5.028, 4.209], [7.617, 7.784, 0.038], [9.786, 9.202, 8.298], [7.964, 9.001, 3.091], [4.155, 2.131, 2.122], [3.023, 4.824, 7.652], [2.833, 8.129, 2.086], [7.218, 1.673, 3.468], [4.27, 4.744, 0.286], [9.402, 1.485, 9.23], [10.921, 6.326, 3.297], [4.343, 1.872, 5.797]]}}, "run_times": ["melt and quench on the learned potential PET-MAD-S 1.6 (with VASP's single points, to correct its pressure), 6 runs (97 to 102 atoms): 4,894 to 6,833 s each on 4 vCPUs (AMD EPYC, Intel Xeon).", "r²SCAN+rVV10 relaxation in VASP, 6 runs (97 to 102 atoms): 397 to 1,290 s each on 16 vCPUs (AMD EPYC, Intel Xeon).", "r²SCAN response to a field in VASP, 4 runs (97 to 99 atoms): 2,687 to 4,079 s each on 16 vCPUs (AMD EPYC).", "r²SCAN+rVV10 force constants in VASP, 4 runs (97 to 99 atoms): 600 to 929 s each on 16 vCPUs (AMD EPYC, Intel Xeon).", "r²SCAN+rVV10 elastic constants in VASP, 6 runs (97 to 102 atoms): 1,330 to 2,524 s each on 16 vCPUs (AMD EPYC, Intel Xeon).", "HSE06 levels in VASP, 4 runs (97 to 99 atoms): 359 to 545 s each on 16 vCPUs (AMD EPYC, Intel Xeon).", "r²SCAN optical spectrum in VASP, 4 runs (97 to 99 atoms): 748 to 1,158 s each on 16 vCPUs (AMD EPYC, Intel Xeon).", "r²SCAN response to a field in VASP (again, by damped steps, as the Born charges had missed their sum rule) (99 atoms): 3,556 s on 16 vCPUs (AMD EPYC)."]}